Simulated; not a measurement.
{"formula": "Ag3AsS3", "space_group": "R3c", "property": "large polarons", "method": {"name": "r²SCAN, by Fröhlich's model and Feynman's solution of it, from the band masses, the Born charges and the vibrations at Γ", "program": "dft", "known_error": "In our tests on six simple semiconductors and halides, the electrons' coupling lay within 20% of the value that follows from measurements in five (listed by Devreese, arXiv:cond-mat/0004497) and was half of it in CuCl (whose measured phonon we took from memory), and holes, edges of d or f bands and compounds of Pb, Bi or Po weren't tested."}, "notes": ["Spin–orbit coupling is left out. Where an edge is made of the levels of As, other than s levels, it can change that carrier's mass severalfold, and the other values change with the mass.", "Masses are in electron masses, at the polar phonons' energy from each band edge, and α is the Fröhlich coupling. The model leaves out short-range forces, which can trap a carrier whatever its α.", "Here k is in the reciprocal vectors of the cell that is given.", "The remaining notes are on the crystal's structure and ground state.", "r²SCAN puts Cu's and Ag's filled d levels too high, so such a compound's gap is typically 0.6 to 1.1 eV too narrow, and can close."], "caution": "Some of these results are doubtful; see the notes after them.", "structure": {"cell": {"a": 10.733, "c": 9.138}, "sites": [["Ag", "18b", 0.0374, 0.4135, 0], ["As", "6a", 0, 0, 0.1167], ["S", "18b", 0.2155, 0.0996, 0.9971]], "relaxed_in": "r²SCAN", "starting_structure": "a measured one from the Crystallography Open Database"}, "values": {"electron_frohlich_coupling": null, "electron_polaron_binding_meV": null, "electron_polaron_mass_m_e": null, "hole_frohlich_coupling": null, "hole_polaron_binding_meV": null, "hole_polaron_mass_m_e": null, "mean_longitudinal_polar_phonon_meV": null}, "ground_state": {"method": "r²SCAN", "program": "dft", "energy_above_hull_meV_per_atom": 0, "magnetic_order": "none"}, "notes_on_the_results": {"notes": ["A polar vibration is so soft that the coupling depends on small errors in the forces. The lowest polar one lies at 9 cm⁻¹, and its kinetic energy is 89% Ag. Adding (2.5 meV)² to the square of each vibration's energy changes the coupling by more than our limit of 8%.", "ε∞ is 7.50 and ε₀ is too large to be sure of, and 1/ε∞ − 1/ε₀, as a mean over directions, is 0.0973. The longitudinal polar modes that screen most lie between 2 and 42 meV. One mean stands for them only roughly. Of all this, only ε∞ counts as a value.", "Electrons, at the zone-boundary point k = (0.5, 0.5, 0): the conductivity mass is 0.47, and α uses ⟨√m⟩² = 0.48. Summed over the polar modes, α is 4.05, and with a mean phonon of 5 meV the length √(ħ/2mω) is 38.7 Å. The polaron is bound by 22.7 meV, and its mass is 1.3. Another valley at a point near k = (0, 0, 0.66), 0.05 eV further from the gap, is left out. None of these numbers for the electrons counts as a value, since they rest on that soft vibration.", "Holes, at Γ: the conductivity mass is 0.54, and α uses ⟨√m⟩² = 0.56. Summed over the polar modes, α is 4.35, and with a mean phonon of 5 meV the length √(ħ/2mω) is 35.8 Å. The polaron is bound by 24.4 meV, and its mass is 1.8. None of these numbers for the holes counts as a value, since they rest on that soft vibration.", "The lowest vibration at Γ, at 9 cm⁻¹, is too near zero to tell whether the crystal would distort.", "In this method a strain lowers the structure's energy, so it is mechanically unstable, and these values are for it undistorted.", "With so narrow a calculated gap, ε∞ and a light band's mass can be far off, and the polarons' values with them."]}, "run_times": {"this_property": ["r²SCAN DFPT Γ-point phonons, permittivity and Born charges with their ground state (14 atoms, 54 k-points, further k-points of its own for the field's response): 77 s on 16 vCPUs (AMD EPYC).", "r²SCAN DFPT Γ-point phonons with their ground state (14 atoms, 176 k-points): 96 s on 16 vCPUs (AMD EPYC).", "r²SCAN single point with band energies, 2 runs (14 atoms, 54 k-points): 13 s (bands at 56 k-points) and 20 s (bands at 105 k-points) on 16 vCPUs (AMD EPYC).", "r²SCAN single point with band energies, 3 runs (14 atoms, 54 k-points): from 10 s (bands at 7 k-points) to 12 s (bands at 12 k-points) on 4 vCPUs (AMD EPYC), summing to 33 s.", "Together these used 57 vCPU-minutes."]}}